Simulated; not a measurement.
{"property": "formation energy and charge levels of a defect in a 2D semiconductor or insulator", "host": "monolayer phosphorene (black phosphorus)", "formula": "P", "defect": "an adatom of B", "symbol": "B_ad", "series": ["Adatoms on monolayer phosphorene, with what is put in changing", "Monolayers with B as an adatom, with the host changing"], "method": "Plane-wave PAW DFT in our DFT code, on a free-standing monolayer that repeats only in its plane, with no symmetry and no vibrations. r²SCAN+rVV10 made 89 rough relaxations in a cell of 48 sites at one k-point, from different sites, remade bonds, random moves and net spins, and from the lowest neutral shapes among 120 relaxations in a learned potential. The search had no starts from the learned potential PET-MAD. In 3,051 other cases its starts gave a neutral form over 0.1 eV (4% of a typical gap) below the other first starts' in 1.0%, and such a form of another defect in 2.4%. That test covered only neutral states. r²SCAN+rVV10 relaxed the lowest few at each charge in the main cell of 144 sites at Γ, and HSE06, which has no dispersion here, relaxed the lowest few of those, and each charge's shape at the next. r²SCAN+rVV10 also tried HSE06's lowest. rev-vdW-DF2 relaxed only r²SCAN+rVV10's lowest, or failing that HSE06's. Each of these three functionals has its own lattice, which is held. Forces were brought under 0.025 eV/Å. The charges from −2 to +2 were tried. The screened hybrid is a single point on HSE06's structure. It is r²SCAN with a share of exact exchange that follows the sheet's calculated screening, from 7% at short range to 100% at long range. Spin–orbit coupling is only in the values that name it, which are single points with any moment along the normal. Each listed charge's lowest state in the main cell was tested by our DFT code's search for lower electronic states. A charged cell is corrected to a lone defect by our own form of the dielectric-slab correction (after Komsa and others, Phys. Rev. X 4, 031044), with r²SCAN+rVV10's static polarisabilities and the far atoms' potentials.", "lab_check_and_known_error": "This kind missed its lab check for levels, sites and ionisation energies, and passed it for the type of doping. The levels were measured by tunnelling in Mo and W dichalcogenides on substrates, while these sheets are free, and are themselves uncertain by 0.1 to 0.35 eV. With spin–orbit shifts added, HSE06's one-electron levels missed 21 measured depths by 0.30 eV on average (14% of the gap, against a mark of 10%), mostly by being shallower, and ordered 87% of clearly different pairs rightly. Its charge transition levels missed 12 by 0.29 eV (15%), the screened hybrid's by 0.27 (14%), and both ordered only 55% rightly. HSE06 had the measured type of doping in 24 of 26 cases, and the site, shape or spin in 10 of 14, some of them measured on thicker crystals, and two hosts' ionisation energies missed by 3% on average. Before doubtful measurements were set aside those were 25 of 29, 10 of 15 and, for three hosts, 6%. No formation energy was checked against a measurement. In r²SCAN+rVV10, and mostly in Mo and W dichalcogenides, a cell about twice as large moved formation energies and levels by 0.02 eV on average (under 1% of the mean energy or gap), though a shallow carrier's can move by 0.2. In that functional VASP repeated 49 formation energies to 0.02 eV on average (0.7% of their mean size), and 99 levels to under 0.01 eV (0.3% of the gap). In 59 cases from across this kind, a search with three times the starts found an HSE06 state that was over 0.1 eV lower (4% of a typical gap) at 10 of 195 charges, by up to 0.85 eV, though at none in a Mo or W dichalcogenide.", "definitions": "A defect counts as named while its guests stay near their sites and no other atom leaves its own by most of a bond. Other defects of the same atoms, such as swaps, weren't searched in full. Charge transition levels are thermodynamic, between the lowest shapes and spins found at each charge, and include the weakly screened energy of charging a sheet in vacuum. Of the band gaps, only the screened hybrid's and G₀W₀'s have that energy too, so a level just beyond another method's edge (a negative depth) can be inside a free sheet's gap. The screened hybrid's depths can be a few tenths of an eV too large, as its gap is mostly wider than G₀W₀'s and lacks spin–orbit coupling. A substrate or a dielectric would narrow the gap, and make donors and acceptors shallower. A carrier spreads over the cell if its mean weight on the outer half of the atoms is over 60% of that on all. A charge that is only such a carrier isn't counted, and a method that doesn't hold a charge has no value for its levels. A defect that is positive at mid-gap acts as a donor, and one that is negative as an acceptor, while a neutral one may still be a deep trap. There two charges are given where a level lies within 0.1 eV, and a neutral defect's spread carrier counts as given up. The screening length is 2π times the in-plane polarisability. One-electron levels are Kohn–Sham eigenvalues above that method's valence band, aligned by the far atoms with no charge correction. They're among the ten bands on either side of the last filled one, less those that spread over the cell. Without spin or spin–orbit coupling each holds two electrons. HSE06's solid reservoirs have r²SCAN+rVV10's cells, which are scaled to its own minimum unless they hold layers, chains or molecules. In a limit that is rich in one of the host's elements, the monolayer sets the other's, and no further compound is considered. A method in which the monolayer is unstable against its elements has no such limits. Heights count from the bent sheet, and nearest atoms are in Å from the defect's middle, with z along the normal. Moments are Hirshfeld's. A small v is a vacancy.", "notes": ["B_ad(+1) bends or strains the whole cell, so its energy depends on the cell's size.", "At the charge +2, r²SCAN+rVV10 didn't hold a further hole at the defect.", "In r²SCAN+rVV10 the level to the charge -2 lies well inside the conduction band, and isn't listed."], "host_values": {"lattice_constants_Å": {"HSE06": [3.284, 4.583], "r²SCAN+rVV10": [3.288, 4.587], "rev-vdW-DF2": [3.309, 4.541]}, "bonds_in_HSE06_Å": {"P–P": [2.2, 2.23]}, "band_gap_eV": {"HSE06": 1.6, "screened hybrid": 2.15, "r²SCAN+rVV10": 1.03, "rev-vdW-DF2": 0.78, "r²SCAN+rVV10 with spin–orbit coupling": 1.03, "G₀W₀ from r²SCAN, on HSE06's structure": 2.18}, "valence_band_from_the_vacuum_eV": {"HSE06": -5.46, "screened hybrid": -5.76, "r²SCAN+rVV10": -5.2, "rev-vdW-DF2": -5.16, "r²SCAN+rVV10 with spin–orbit coupling": -5.2}, "static_screening_length_in_r²SCAN+rVV10_Å": 32.4}, "formation_energy_when_neutral_eV": {"from α-B": {"HSE06": 3.07, "r²SCAN+rVV10": 2.87, "rev-vdW-DF2": 2.65}}, "energy_released_as_the_free_neutral_atom_joins_the_sheet_eV": {"HSE06": 3.14, "r²SCAN+rVV10": 3.43, "rev-vdW-DF2": 3.55}, "charge_with_the_Fermi_level_at_mid_gap": {"HSE06": "0", "screened hybrid": "0", "r²SCAN+rVV10": "0", "rev-vdW-DF2": "0"}, "charges_stable_within_the_gap": {"HSE06": [1, 0, -1], "screened hybrid": [1, 0, -1]}, "charge_transition_levels": [{"transition": "(+1/0)", "from_the_vacuum_eV": {"HSE06": -4.93, "screened hybrid": -5.02, "r²SCAN+rVV10": -5.02, "rev-vdW-DF2": -5.03, "r²SCAN+rVV10 with spin–orbit coupling": -5.02}, "above_the_valence_band_eV": {"HSE06": 0.53, "screened hybrid": 0.74, "r²SCAN+rVV10": 0.18, "rev-vdW-DF2": 0.12, "r²SCAN+rVV10 with spin–orbit coupling": 0.18}, "below_the_conduction_band_eV": {"HSE06": 1.06, "screened hybrid": 1.41, "r²SCAN+rVV10": 0.85, "rev-vdW-DF2": 0.66, "r²SCAN+rVV10 with spin–orbit coupling": 0.85}}, {"transition": "(0/-1)", "caution": "Some of these results are doubtful; see the notes after them.", "from_the_vacuum_eV": {"HSE06": -4.19, "screened hybrid": -4.19, "r²SCAN+rVV10": -4.21, "rev-vdW-DF2": -4.32, "r²SCAN+rVV10 with spin–orbit coupling": -4.21}, "above_the_valence_band_eV": {"HSE06": 1.27, "screened hybrid": 1.57, "r²SCAN+rVV10": 0.99, "rev-vdW-DF2": 0.83, "r²SCAN+rVV10 with spin–orbit coupling": 0.99}, "below_the_conduction_band_eV": {"HSE06": 0.33, "screened hybrid": 0.58, "r²SCAN+rVV10": 0.04, "rev-vdW-DF2": -0.05, "r²SCAN+rVV10 with spin–orbit coupling": 0.04}, "notes_on_the_results": {"caution": ["At the charge -1 the same atoms were 1.6 eV lower as another defect, in r²SCAN+rVV10's rough search, which isn't counted."]}}], "agreement_of_the_methods": "HSE06, r²SCAN+rVV10 and rev-vdW-DF2 agree on the sign of the formation energy from the elements, and span 0.42 eV, or 14% of the largest. HSE06, screened hybrid, r²SCAN+rVV10 and rev-vdW-DF2 agree on its charge at mid-gap. From the vacuum, the 4 functionals' (+1/0) levels span 0.10 eV, or 6% of HSE06's gap. From the vacuum, the 4 functionals' (0/-1) levels span 0.13 eV, or 8% of HSE06's gap.", "states": [{"charge": 1, "method": "HSE06", "net_spin_μB": 0, "structure": "One B lies 0.65 Å beyond the sheet's outer plane of atoms, in a hollow, with 3 P at 1.88 and 1.90 (×2) Å. The sheet bends by 0.6 Å across the cell.", "Bader_charges_e": ["B +0.76"], "one_electron_levels_in_the_gap_eV": {"HSE06": ["1.15: empty, 93% on P, 7% on B", "1.48: empty, 96% on P"], "r²SCAN+rVV10 with spin–orbit coupling": ["0.65 (×2): empty", "1.02 (×2): empty"]}, "charge_correction_eV": 0.58, "nearest_atoms": ["B 0.00 0.00 1.13", "P 0.00 -1.68 0.31", "P -1.35 1.07 0.33", "P 1.35 1.07 0.33", "P 0.00 2.79 0.51", "P 0.00 -1.14 -1.92", "P 1.64 0.34 -1.81", "P -1.64 0.34 -1.80"], "next_states_found": [{"higher_by_eV": {"HSE06": 0.52}, "net_spin_μB": 2, "structure": "One B lies 0.62 Å beyond the sheet's outer plane of atoms, in a hollow, with 3 P at 1.90, 1.93 and 2.00 Å. The sheet bends by 0.5 Å across the cell."}]}, {"charge": 0, "method": "HSE06", "net_spin_μB": 1, "structure": "One B lies 0.71 Å beyond the sheet's outer plane of atoms, in a hollow, with 3 P at 1.85, 1.88 and 1.95 Å. The sheet bends by 0.4 Å across the cell.", "largest_moments_μB": ["P 0.30", "P 0.16", "B 0.10", "P 0.07"], "Bader_charges_e": ["B +0.63"], "one_electron_levels_in_the_gap_eV": {"HSE06": ["0.39: up, filled, 89% on P, 11% on B", "0.04: down, filled, 68% on P, 32% on B", "1.22: down, empty, 93% on P, 7% on B"], "r²SCAN+rVV10 with spin–orbit coupling": ["0.30: filled", "0.77: empty"]}, "nearest_atoms": ["B 0.00 0.00 1.38", "P -0.08 1.62 0.48", "P 1.21 -1.16 0.52", "P -1.52 -1.03 0.73", "P -0.23 -2.81 0.80", "P -0.17 1.01 -1.75", "P -1.75 -0.48 -1.48", "P 1.45 -0.48 -1.65"]}, {"charge": -1, "method": "HSE06", "net_spin_μB": 0, "structure": "One B lies 0.76 Å beyond the sheet's outer plane of atoms, in a hollow, with 3 P at 1.84, 1.87 and 1.95 Å. Of the host's atoms, these have drawn apart: P–P from 2.20 to 2.94 Å. The sheet bends by 0.3 Å across the cell.", "Bader_charges_e": ["B +0.59"], "one_electron_levels_in_the_gap_eV": {"HSE06": ["0.31: filled, 71% on P, 29% on B", "0.59: filled, 93% on P, 7% on B"], "r²SCAN+rVV10 with spin–orbit coupling": ["0.18 (×2): filled", "0.50 (×2): filled"]}, "charge_correction_eV": 0.64, "nearest_atoms": ["B 0.00 0.00 1.51", "P -0.14 1.58 0.58", "P 1.08 -1.25 0.62", "P -1.63 -0.94 1.01", "P -0.46 -2.82 0.95", "P -0.31 0.92 -1.66", "P -1.87 -0.56 -1.25", "P 1.29 -0.57 -1.57"]}], "lowest_neutral_shapes_of_the_search": [{"method": "r²SCAN+rVV10, roughly, in the small cell", "above_the_lowest_eV": 0.0, "net_spin_μB": 1, "structure": "One B lies 0.70 Å beyond the sheet's outer plane of atoms, in a hollow, with 3 P at 1.87, 1.89 and 1.94 Å. The sheet bends by 0.3 Å across the cell."}, {"method": "r²SCAN+rVV10, roughly, in the small cell", "above_the_lowest_eV": 1.76, "net_spin_μB": 1, "structure": "One B lies 1.72 Å beyond the sheet's outer plane of atoms, bridging two atoms, with 2 P at 1.98 Å."}], "run_times": ["r²SCAN+rVV10 single point in our DFT code (48 atoms): 12 s on 4 vCPUs (AMD EPYC).", "r²SCAN+rVV10 rough relaxations of the search, up to eight in turn, in our DFT code, 15 runs (49 atoms): 44 to 930 s each on 4 vCPUs (AMD EPYC 9755).", "relaxations with a learned potential, and not DFT (49 atoms): 11 s on one shared H100.", "r²SCAN+rVV10 single point in our DFT code, 5 runs (144 to 145 atoms): 32 to 178 s each on 16 vCPUs (AMD EPYC, AMD EPYC 9755).", "r²SCAN+rVV10 relaxation in our DFT code, 12 runs (145 atoms): 156 to 1,074 s each on 16 vCPUs (AMD EPYC 9755, Intel Xeon 6975P-C).", "HSE06 single point in our DFT code (144 atoms): 13 s on one H200.", "HSE06 relaxation in our DFT code, 8 runs (145 atoms): 14 to 39 s each on one H100.", "HSE06 search for a lower electronic state in our DFT code, 3 runs (145 atoms): 26 to 32 s each on one H100.", "r²SCAN+rVV10 search for a lower electronic state in our DFT code, 3 runs (145 atoms): 338 to 521 s each on 16 vCPUs (AMD EPYC 9755).", "screened hybrid single point in our DFT code (144 atoms): 35 s on one H200.", "screened hybrid single point with a search for a lower electronic state in our DFT code, 3 runs (145 atoms): 40 to 96 s each on one H100.", "rev-vdW-DF2 single point in our DFT code (144 atoms): 20 s on 16 vCPUs (AMD EPYC).", "rev-vdW-DF2 relaxation with a search for a lower electronic state in our DFT code, 3 runs (145 atoms): 131 to 377 s each on 16 vCPUs (AMD EPYC 9755).", "r²SCAN+rVV10 spin–orbit single point in our DFT code (144 atoms): 10 s on one H100.", "r²SCAN+rVV10 spin–orbit single point with a search for a lower electronic state in our DFT code, 3 runs (145 atoms): 10 to 25 s each on one H100."]}